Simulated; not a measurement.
{"formula": "Zr3PdPt2In2Ga", "space_group": "Amm2", "property": "surface energy and work function", "of": {"face": "(0 1 0)", "terminations": ["ZrPdGa, with In at 1.66 Å beneath it as cut", "In, with Pt at 0.44 Å beneath it as cut"]}, "method": {"name": "r²SCAN on a slab", "program": "dft", "known_error": "In our r²SCAN tests, work functions were 0.2 eV too low on average and up to 0.7 (37 faces of 16 crystals), and five elements' mean surface energies within 21% of measurement; compounds' are untested."}, "notes": ["The surface stress is rough: in our test on one face of a metal, it went from 0.8 to 1.9 N/m with the mesh and the thickness.", "The cut breaks 7.6 Pd–In (2.71 Å), 7.6 Zr–Ga (3.14 Å), 7.6 Zr–In (3.20 Å), 7.6 Zr–Pt (2.85 Å), 3.8 In–In (3.33 Å), 3.8 Pt–Ga (2.67 Å) and 3.8 Zr–Pd (2.86 Å) bonds per nm², for the two new faces together.", "The slab's two sides differ, so its energy and stress are their means, and any pair of numbers is in the order of the terminations.", "The slab is bare and stoichiometric. A learned potential (PET-OMat) chose its cut and starting positions, from which r²SCAN relaxed it, with its middle held. A reconstruction may have been missed, and no other thickness was tried.", "The values leave out spin–orbit coupling."], "values": {"mean_surface_energy_J_per_m2": 1.71, "work_function_eV": [4.1, 4.6], "mean_tensile_surface_stress_averaged_over_directions_N_per_m": 1.9, "outer_atoms_move_out_from_slab_middle_A": [{"Zr": -0.24, "Pd": -0.08, "Ga": 0.2}, {"In": 0.21}]}, "structure": {"cell": {"a": 3.603, "b": 12.807, "c": 7.349}, "sites": [["Zr", "2a", 0, 0, 0], ["Zr", "4d", 0, 0.1974, 0.3806], ["Pd", "2a", 0, 0, 0.5637], ["Pt", "4e", 0.5, 0.1642, 0.0941], ["In", "4e", 0.5, 0.1298, 0.7196], ["Ga", "2b", 0.5, 0, 0.3181]], "relaxed_in": "r²SCAN", "starting_structure": "a calculated one from the Open Quantum Materials Database", "slab": {"atoms": 18, "thickness_A": 12.8, "surface_cell": {"a": 3.6, "b": 7.35, "gamma": 90.0}}}, "ground_state": {"method": "r²SCAN", "program": "dft", "energy_above_hull_meV_per_atom": 1, "magnetic_order": "none"}, "notes_on_the_results": {"notes": ["Another cut of this face gives 1.7 J/m²."]}, "run_times": {"this_property": ["The learned potential PET-OMat, first guess at the structure, which DFT may not use (9 atoms): 8 s on 4 vCPUs (AMD EPYC).", "The learned potential PET-OMat, screening and relaxations of candidate slabs, 3 runs (at most 112 atoms): from 48 s (1 face) to 4.6 min (12 faces) on 16 vCPUs, summing to 6.3 min.", "r²SCAN relaxation in a fixed cell, 5 runs (cell with vacuum): from 39 s (18 atoms, 50 k-points, 7 steps) to 3.8 min (45 atoms, 25 k-points, 7 steps) on 16 vCPUs, summing to 7.8 min.", "r²SCAN single point, 10 runs: from 24 s (9 atoms, 1,320 k-points) to 93 s (45 atoms, 49 k-points, cell with vacuum) on 16 vCPUs (AMD EPYC), summing to 9.1 min.", "Together these used 6.2 vCPU-hours.", "These runs were for 5 cuts of its faces together."]}}